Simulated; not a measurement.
{"material": "TiN(001) on Si-ended RuSi(111) (caesium chloride structure)", "family": "metal films on silicides and a germanide", "design": {"metal": "TiN(001)", "substrate": "RuSi(111):Si"}, "interface": "TiN(001) on Si-ended RuSi(111) (caesium chloride structure)", "metal_structure": "rock salt", "model": "A clean film on a clean face, at 0 K. It is strained to a common cell with at least six of its atoms to a layer, and never to a smaller one or a multiple of that, even where the two lattices match, so it usually meets the face at many different sites. The work of adhesion is the work to part them, or twice the metal's surface energy if that is less. The contact angle follows from it by the Young–Dupré equation.", "method": "r²SCAN+rVV10 with PAW at 450 eV, in the DFT code. The learned potential PET-MAD searched for the face's reconstruction and the film's placing, and DFT relaxed the lowest that it found, with the ceramic's lower half held and the film's outer layers rigid. There is no dipole correction. Each material's crystal and surface energy, and an insulator's band edges, were calculated once beforehand, and aren't among this design's timed runs.", "check_against_measurements": {"summary": "No measurement of wetting was found for these crystals, so the values are unchecked. On insulating oxides and halides, the same method's changes were 0.73 J/m² off, against 0.84 for predicting none.", "properties": {}}, "known_limit": "The work to part is the strained film's, while the metal's surface energy is the unstrained one. The contact angle, the cap on the work of adhesion and any interface energy therefore mix the two, and may be biased where the strain changes the film's area by over 5%, as it does in this cell. The size of that bias wasn't calculated.", "warnings": ["This face's ending names its highest atoms, or an ionic crystal's highest cation, which needn't make up its whole outer plane.", "The film is perfectly ordered, and none of its elements is let gather at a face. Its contact angle is only formal."], "work_of_adhesion_J_per_m2": 1.69, "work_to_part_J_per_m2": 1.69, "work_to_part_before_sides_relax_J_per_m2": 2.57, "work_to_part_by_PET_MAD_J_per_m2": 1.02, "given_back_as_sides_relax_J_per_m2": {"film": 0.6, "ceramic": 0.28}, "contact_angle_degrees": 93, "metal_surface_energy_J_per_m2": 1.78, "ceramic_surface_energy_mean_of_both_faces_J_per_m2": 2.55, "first_layer_above_highest_ceramic_atom_angstrom": 1.77, "first_layer_to_nearest_ceramic_atom": {"N–Ru": {"least_angstrom": 2.9, "mean_angstrom": 3.37, "film_atoms": 15, "film_atoms_near_the_least": 4, "near_means_within_angstrom": 0.35}, "N–Si": {"least_angstrom": 1.79, "mean_angstrom": 2.55, "film_atoms": 15, "film_atoms_near_the_least": 5, "near_means_within_angstrom": 0.35}, "Ti–Ru": {"least_angstrom": 2.87, "mean_angstrom": 3.23, "film_atoms": 15, "film_atoms_near_the_least": 7, "near_means_within_angstrom": 0.35}, "Ti–Si": {"least_angstrom": 2.49, "mean_angstrom": 2.68, "film_atoms": 15, "film_atoms_near_the_least": 13, "near_means_within_angstrom": 0.35}}, "in_the_top_angstrom_of_a_cell_of_the_bare_face": "1 Si and 1 Ru", "area_angstrom2": 146.5, "film_principal_strains": [0.0663, 0.026], "angle_as_laid_between_film_shortest_in_plane_bond_and_face_shortest_repeat_degrees": 12.2, "k_mesh": [4, 2, 1], "crystals": ["RuSi is indexed in Pm-3m, with a = 2.908 Å, as DFT relaxed it. It started from the Materials Project's entry mp-381, which PET-MAD relaxed first."], "structure_relaxed_by_PET_MAD": {"cell_angstrom": [[6.169, 3.562, 0.0], [-10.282, 17.809, 0.0], [0.0, 0.0, 26.721]], "elements": ["Ru", "Ru", "Ru", "Ru", "Ru", "Ru", "Ru", "Ru", "Ru", "Ru", "Si", "Si", "Si", "Si", "Si", "Si", "Si", "Si", "Si", "Si", "Ru", "Ru", "Ru", "Ru", "Ru", "Ru", "Ru", "Ru", "Ru", "Ru", "Si", "Si", "Si", "Si", "Si", "Si", "Si", "Si", "Si", "Si", "Ru", "Ru", "Ru", "Ru", "Ru", "Ru", "Ru", "Ru", "Ru", "Ru", "Si", "Si", "Si", "Si", "Si", "Si", "Si", "Si", "Si", "Si", "Ru", "Ru", "Ru", "Ru", "Ru", "Ru", "Ru", "Ru", "Ru", "Ru", "Si", "Si", "Si", "Si", "Si", "Si", "Si", "Si", "Si", "Si", "Ru", "Ru", "Ru", "Ru", "Ru", "Ru", "Ru", "Ru", "Ru", "Ru", "Si", "Si", "Si", "Si", "Si", "Si", "Si", "Si", "Si", "Si", "Ti", "Ti", "Ti", "Ti", "Ti", "Ti", "Ti", "Ti", "Ti", "Ti", "Ti", "Ti", "Ti", "Ti", "Ti", "N", "N", "N", "N", "N", "N", "N", "N", "N", "N", "N", "N", "N", "N", "N", "Ti", "Ti", "Ti", "Ti", "Ti", "Ti", "Ti", "Ti", "Ti", "Ti", "Ti", "Ti", "Ti", "Ti", "Ti", "N", "N", "N", "N", "N", "N", "N", "N", "N", "N", "N", "N", "N", "N", "N", "Ti", "Ti", "Ti", "Ti", "Ti", "Ti", "Ti", "Ti", "Ti", "Ti", "Ti", "Ti", "Ti", "Ti", "Ti", "N", "N", "N", "N", "N", "N", "N", "N", "N", "N", "N", "N", "N", "N", "N", "Ti", "Ti", "Ti", "Ti", "Ti", "Ti", "Ti", "Ti", "Ti", "Ti", "Ti", "Ti", "Ti", "Ti", "Ti", "N", "N", "N", "N", "N", "N", "N", "N", "N", "N", "N", "N", "N", "N", "N"], "positions_angstrom": [[-4.113, 16.621, 5.5], [-8.226, 16.621, 5.5], [-2.056, 13.06, 5.5], [-6.169, 13.06, 5.5], [-0.0, 9.498, 5.5], [-4.113, 9.498, 5.5], [2.056, 5.936, 5.5], [-2.056, 5.936, 5.5], [4.113, 2.374, 5.5], [-0.0, 2.374, 5.5], [-2.056, 17.808, 6.13], [-6.169, 17.808, 6.13], [-0.0, 14.247, 6.13], [-4.113, 14.247, 6.13], [2.056, 10.685, 6.13], [-2.056, 10.685, 6.13], [4.113, 7.123, 6.13], [-0.0, 7.123, 6.13], [6.169, 3.562, 6.13], [2.056, 3.562, 6.13], [-6.169, 15.434, 7.111], [-4.113, 18.996, 7.111], [-4.113, 11.872, 7.111], [-2.056, 15.434, 7.111], [-2.056, 8.311, 7.111], [-0.0, 11.872, 7.111], [-0.0, 4.749, 7.111], [2.056, 8.311, 7.111], [2.056, 1.187, 7.111], [4.113, 4.749, 7.111], [-4.113, 16.621, 7.823], [-8.225, 16.621, 7.823], [-2.056, 13.06, 7.823], [-6.169, 13.06, 7.823], [0.0, 9.498, 7.823], [-4.113, 9.498, 7.823], [2.056, 5.936, 7.823], [-2.056, 5.936, 7.823], [4.113, 2.374, 7.823], [0.0, 2.374, 7.823], [-8.225, 14.247, 8.686], [-6.169, 17.809, 8.686], [-6.169, 10.685, 8.686], [-4.113, 14.247, 8.686], [-4.113, 7.123, 8.686], [-2.056, 10.685, 8.686], [-2.056, 3.562, 8.686], [-0.0, 7.123, 8.686], [0.0, 0.0, 8.686], [2.056, 3.562, 8.686], [-6.161, 15.41, 9.486], [-4.117, 18.993, 9.568], [-4.1, 11.888, 9.506], [-2.026, 15.432, 9.49], [-2.048, 8.309, 9.48], [-0.006, 11.87, 9.502], [-0.053, 4.763, 9.526], [2.043, 8.344, 9.509], [2.066, 1.186, 9.519], [4.107, 4.72, 9.487], [-4.08, 16.622, 10.325], [-8.226, 16.623, 10.336], [-2.037, 13.056, 10.318], [-6.137, 13.022, 10.288], [-0.016, 9.516, 10.316], [-4.127, 9.499, 10.292], [2.002, 5.96, 10.326], [-2.094, 5.949, 10.33], [4.136, 2.352, 10.346], [-0.018, 2.379, 10.334], [-8.228, 14.235, 11.319], [-6.121, 17.811, 11.276], [-6.09, 10.68, 11.264], [-4.021, 14.194, 11.254], [-4.141, 7.147, 11.263], [-2.023, 10.711, 11.272], [-2.135, 3.603, 11.299], [-0.028, 7.152, 11.272], [-0.029, -0.044, 11.288], [1.941, 3.591, 11.159], [-6.1, 15.314, 11.908], [-4.045, 18.943, 12.075], [-4.066, 11.873, 11.986], [-1.938, 15.414, 11.964], [-2.063, 8.33, 11.937], [-0.012, 11.869, 12.015], [-0.118, 4.785, 12.025], [1.993, 8.388, 12.022], [2.054, 1.227, 12.01], [4.03, 4.734, 11.956], [-4.045, 16.373, 12.703], [-7.981, 16.626, 12.668], [-1.796, 13.193, 12.996], [-6.022, 12.908, 12.962], [-0.129, 9.424, 12.969], [-4.048, 9.475, 12.656], [2.003, 6.029, 12.674], [-2.158, 6.152, 12.986], [3.332, 2.86, 13.166], [-0.222, 2.34, 12.692], [-3.234, 24.067, 14.968], [-4.872, 21.489, 14.96], [-0.792, 22.217, 14.978], [-5.781, 25.606, 15.02], [-1.262, 26.682, 15.008], [-6.807, 30.061, 14.883], [-8.347, 27.259, 14.976], [-3.71, 28.139, 14.755], [-9.253, 31.641, 14.807], [-4.655, 32.69, 14.932], [-9.987, 36.176, 14.931], [-12.177, 33.416, 14.829], [-7.623, 34.069, 14.949], [-12.827, 37.5, 15.058], [-8.339, 38.716, 15.054], [-2.85, 21.873, 15.059], [-4.588, 19.33, 14.972], [-10.506, 38.12, 15.039], [-5.368, 23.586, 15.04], [-1.037, 24.497, 14.938], [-6.24, 27.766, 14.848], [-7.884, 25.216, 15.076], [-3.58, 26.147, 15.066], [-8.793, 29.459, 15.016], [-4.338, 30.538, 14.833], [-9.769, 33.887, 14.826], [-11.561, 31.16, 14.853], [-7.077, 32.107, 15.01], [-12.405, 35.464, 15.024], [-7.986, 36.433, 15.0], [-1.031, 24.507, 17.023], [-2.839, 21.904, 17.076], [-4.664, 19.333, 17.072], [-3.589, 26.222, 17.054], [-5.367, 23.567, 17.072], [-4.435, 30.454, 16.962], [-6.182, 27.875, 16.974], [-8.062, 25.203, 17.068], [-7.117, 32.093, 17.026], [-8.822, 29.544, 17.039], [-7.905, 36.386, 17.049], [-9.736, 33.79, 16.962], [-11.47, 31.195, 16.963], [-10.505, 38.073, 17.076], [-12.281, 35.418, 17.051], [-3.209, 24.049, 17.031], [-5.014, 21.441, 17.006], [-0.659, 22.386, 17.019], [-5.785, 25.724, 17.022], [-1.403, 26.644, 17.045], [-6.625, 29.982, 16.964], [-8.405, 27.356, 17.005], [-4.017, 28.327, 16.924], [-9.293, 31.66, 16.954], [-4.844, 32.611, 16.98], [-10.103, 35.935, 16.995], [-11.904, 33.303, 16.951], [-7.513, 34.239, 16.994], [-12.702, 37.573, 17.065], [-8.325, 38.547, 17.064], [-3.226, 24.049, 19.108], [-5.009, 21.438, 19.108], [-0.622, 22.387, 19.108], [-5.831, 25.712, 19.108], [-1.444, 26.661, 19.108], [-6.654, 29.986, 19.108], [-8.436, 27.374, 19.108], [-4.049, 28.324, 19.108], [-9.258, 31.648, 19.108], [-4.872, 32.597, 19.108], [-10.081, 35.922, 19.108], [-11.863, 33.31, 19.108], [-7.476, 34.26, 19.108], [-12.686, 37.584, 19.108], [-8.299, 38.534, 19.108], [-2.815, 21.912, 19.108], [-4.597, 19.3, 19.108], [-10.492, 38.059, 19.108], [-5.42, 23.575, 19.108], [-1.033, 24.524, 19.108], [-6.242, 27.849, 19.108], [-8.025, 25.237, 19.108], [-3.638, 26.186, 19.108], [-8.847, 29.511, 19.108], [-4.46, 30.46, 19.108], [-9.67, 33.785, 19.108], [-11.452, 31.173, 19.108], [-7.065, 32.123, 19.108], [-12.274, 35.447, 19.108], [-7.888, 36.397, 19.108], [-1.033, 24.524, 21.221], [-2.815, 21.912, 21.221], [-4.597, 19.3, 21.221], [-3.638, 26.186, 21.221], [-5.42, 23.574, 21.221], [-4.46, 30.46, 21.221], [-6.242, 27.849, 21.221], [-8.025, 25.237, 21.221], [-7.065, 32.123, 21.221], [-8.847, 29.511, 21.221], [-7.888, 36.397, 21.221], [-9.67, 33.785, 21.221], [-11.452, 31.173, 21.221], [-10.492, 38.059, 21.221], [-12.274, 35.447, 21.221], [-3.226, 24.049, 21.221], [-5.009, 21.438, 21.221], [-0.622, 22.387, 21.221], [-5.831, 25.712, 21.221], [-1.444, 26.661, 21.221], [-6.654, 29.986, 21.221], [-8.436, 27.374, 21.221], [-4.049, 28.324, 21.221], [-9.258, 31.648, 21.221], [-4.872, 32.597, 21.221], [-10.081, 35.922, 21.221], [-11.863, 33.31, 21.221], [-7.476, 34.26, 21.221], [-12.686, 37.584, 21.221], [-8.299, 38.534, 21.221]]}, "structure_relaxed_by_DFT": {"cell_angstrom": [[6.169, 3.562, 0.0], [-10.282, 17.809, 0.0], [0.0, 0.0, 26.721]], "elements": ["Ru", "Ru", "Ru", "Ru", "Ru", "Ru", "Ru", "Ru", "Ru", "Ru", "Si", "Si", "Si", "Si", "Si", "Si", "Si", "Si", "Si", "Si", "Ru", "Ru", "Ru", "Ru", "Ru", "Ru", "Ru", "Ru", "Ru", "Ru", "Si", "Si", "Si", "Si", "Si", "Si", "Si", "Si", "Si", "Si", "Ru", "Ru", "Ru", "Ru", "Ru", "Ru", "Ru", "Ru", "Ru", "Ru", "Si", "Si", "Si", "Si", "Si", "Si", "Si", "Si", "Si", "Si", "Ru", "Ru", "Ru", "Ru", "Ru", "Ru", "Ru", "Ru", "Ru", "Ru", "Si", "Si", "Si", "Si", "Si", "Si", "Si", "Si", "Si", "Si", "Ru", "Ru", "Ru", "Ru", "Ru", "Ru", "Ru", "Ru", "Ru", "Ru", "Si", "Si", "Si", "Si", "Si", "Si", "Si", "Si", "Si", "Si", "Ti", "Ti", "Ti", "Ti", "Ti", "Ti", "Ti", "Ti", "Ti", "Ti", "Ti", "Ti", "Ti", "Ti", "Ti", "N", "N", "N", "N", "N", "N", "N", "N", "N", "N", "N", "N", "N", "N", "N", "Ti", "Ti", "Ti", "Ti", "Ti", "Ti", "Ti", "Ti", "Ti", "Ti", "Ti", "Ti", "Ti", "Ti", "Ti", "N", "N", "N", "N", "N", "N", "N", "N", "N", "N", "N", "N", "N", "N", "N", "Ti", "Ti", "Ti", "Ti", "Ti", "Ti", "Ti", "Ti", "Ti", "Ti", "Ti", "Ti", "Ti", "Ti", "Ti", "N", "N", "N", "N", "N", "N", "N", "N", "N", "N", "N", "N", "N", "N", "N", "Ti", "Ti", "Ti", "Ti", "Ti", "Ti", "Ti", "Ti", "Ti", "Ti", "Ti", "Ti", "Ti", "Ti", "Ti", "N", "N", "N", "N", "N", "N", "N", "N", "N", "N", "N", "N", "N", "N", "N"], "positions_angstrom": [[-4.113, 16.621, 5.5], [-8.226, 16.621, 5.5], [-2.056, 13.06, 5.5], [-6.169, 13.06, 5.5], [-0.0, 9.498, 5.5], [-4.113, 9.498, 5.5], [2.056, 5.936, 5.5], [-2.056, 5.936, 5.5], [4.113, 2.374, 5.5], [-0.0, 2.374, 5.5], [-2.056, 17.808, 6.13], [-6.169, 17.808, 6.13], [-0.0, 14.247, 6.13], [-4.113, 14.247, 6.13], [2.056, 10.685, 6.13], [-2.056, 10.685, 6.13], [4.113, 7.123, 6.13], [-0.0, 7.123, 6.13], [6.169, 3.562, 6.13], [2.056, 3.562, 6.13], [-6.169, 15.434, 7.111], [-4.113, 18.996, 7.111], [-4.113, 11.872, 7.111], [-2.056, 15.434, 7.111], [-2.056, 8.311, 7.111], [0.0, 11.872, 7.111], [-0.0, 4.749, 7.111], [2.056, 8.311, 7.111], [2.056, 1.187, 7.111], [4.113, 4.749, 7.111], [-4.113, 16.621, 7.823], [-8.225, 16.621, 7.823], [-2.056, 13.06, 7.823], [-6.169, 13.06, 7.823], [0.0, 9.498, 7.823], [-4.113, 9.498, 7.823], [2.056, 5.936, 7.823], [-2.056, 5.936, 7.823], [4.113, 2.374, 7.823], [0.0, 2.374, 7.823], [-8.225, 14.247, 8.686], [-6.169, 17.809, 8.686], [-6.169, 10.685, 8.686], [-4.113, 14.247, 8.686], [-4.113, 7.123, 8.686], [-2.056, 10.685, 8.686], [-2.056, 3.562, 8.686], [0.0, 7.123, 8.686], [0.0, 0.0, 8.686], [2.056, 3.562, 8.686], [-6.151, 15.416, 9.473], [-4.101, 18.995, 9.528], [-4.104, 11.884, 9.486], [-2.025, 15.426, 9.48], [-2.049, 8.309, 9.468], [-0.01, 11.869, 9.487], [-0.056, 4.764, 9.509], [2.037, 8.345, 9.497], [2.075, 1.183, 9.505], [4.109, 4.723, 9.482], [-4.068, 16.63, 10.318], [-8.213, 16.618, 10.326], [-2.047, 13.06, 10.316], [-6.146, 13.031, 10.296], [-0.023, 9.514, 10.314], [-4.137, 9.496, 10.303], [2.003, 5.96, 10.333], [-2.097, 5.946, 10.329], [4.154, 2.349, 10.332], [-0.008, 2.372, 10.342], [-8.22, 14.248, 11.246], [-6.101, 17.816, 11.251], [-6.092, 10.673, 11.244], [-4.016, 14.2, 11.245], [-4.137, 7.153, 11.233], [-2.031, 10.702, 11.24], [-2.146, 3.598, 11.276], [-0.025, 7.15, 11.25], [-0.014, -0.044, 11.249], [1.935, 3.6, 11.147], [-6.092, 15.326, 11.905], [-4.009, 18.95, 12.077], [-4.068, 11.867, 11.967], [-1.929, 15.428, 11.963], [-2.057, 8.324, 11.924], [-0.017, 11.852, 11.994], [-0.141, 4.781, 12.021], [1.995, 8.411, 12.005], [2.079, 1.215, 11.99], [4.028, 4.738, 11.939], [-4.023, 16.375, 12.69], [-7.959, 16.668, 12.669], [-1.728, 13.234, 13.015], [-6.014, 12.875, 12.976], [-0.146, 9.386, 12.98], [-4.047, 9.459, 12.664], [1.971, 6.05, 12.675], [-2.137, 6.164, 12.988], [3.279, 2.894, 13.151], [-0.201, 2.328, 12.699], [-3.271, 24.098, 14.927], [-4.856, 21.484, 14.933], [-0.849, 22.209, 14.932], [-5.849, 25.599, 14.971], [-1.288, 26.689, 14.966], [-6.829, 30.061, 14.842], [-8.364, 27.271, 14.931], [-3.752, 28.085, 14.674], [-9.222, 31.618, 14.788], [-4.649, 32.7, 14.88], [-9.99, 36.164, 14.912], [-12.177, 33.434, 14.829], [-7.614, 34.072, 14.899], [-12.824, 37.476, 14.992], [-8.375, 38.719, 14.989], [-2.861, 21.865, 15.024], [-4.597, 19.349, 14.894], [-10.494, 38.12, 14.996], [-5.415, 23.585, 15.007], [-1.076, 24.489, 14.91], [-6.215, 27.785, 14.823], [-7.9, 25.219, 15.043], [-3.586, 26.135, 15.04], [-8.819, 29.434, 14.982], [-4.369, 30.542, 14.809], [-9.799, 33.878, 14.793], [-11.578, 31.166, 14.833], [-7.083, 32.13, 14.978], [-12.431, 35.454, 14.993], [-7.996, 36.414, 14.971], [-1.078, 24.497, 16.967], [-2.828, 21.9, 17.031], [-4.658, 19.331, 17.01], [-3.607, 26.214, 17.016], [-5.345, 23.561, 17.016], [-4.472, 30.466, 16.901], [-6.166, 27.875, 16.92], [-8.12, 25.19, 17.014], [-7.096, 32.096, 16.98], [-8.821, 29.552, 16.992], [-7.917, 36.417, 16.996], [-9.726, 33.792, 16.898], [-11.554, 31.183, 16.907], [-10.547, 38.062, 17.02], [-12.298, 35.417, 17.016], [-3.233, 24.041, 16.986], [-5.022, 21.44, 16.947], [-0.667, 22.381, 16.962], [-5.803, 25.71, 16.962], [-1.425, 26.644, 16.992], [-6.645, 29.981, 16.917], [-8.419, 27.358, 16.951], [-4.039, 28.321, 16.879], [-9.301, 31.661, 16.913], [-4.865, 32.606, 16.927], [-10.121, 35.932, 16.946], [-11.915, 33.307, 16.913], [-7.524, 34.247, 16.947], [-12.715, 37.573, 17.006], [-8.354, 38.552, 17.011], [-3.241, 24.046, 19.053], [-5.023, 21.434, 19.053], [-0.636, 22.384, 19.053], [-5.846, 25.708, 19.053], [-1.459, 26.658, 19.053], [-6.668, 29.982, 19.053], [-8.45, 27.37, 19.053], [-4.063, 28.32, 19.053], [-9.273, 31.644, 19.053], [-4.886, 32.594, 19.053], [-10.095, 35.918, 19.053], [-11.878, 33.306, 19.053], [-7.491, 34.256, 19.053], [-12.7, 37.58, 19.053], [-8.313, 38.53, 19.053], [-2.83, 21.909, 19.053], [-4.612, 19.297, 19.053], [-10.507, 38.055, 19.053], [-5.434, 23.571, 19.053], [-1.048, 24.521, 19.053], [-6.257, 27.845, 19.053], [-8.039, 25.233, 19.053], [-3.652, 26.183, 19.053], [-8.862, 29.507, 19.053], [-4.475, 30.457, 19.053], [-9.684, 33.781, 19.053], [-11.466, 31.169, 19.053], [-7.079, 32.119, 19.053], [-12.289, 35.443, 19.053], [-7.902, 36.393, 19.053], [-1.048, 24.521, 21.166], [-2.83, 21.909, 21.166], [-4.612, 19.297, 21.166], [-3.652, 26.183, 21.166], [-5.434, 23.571, 21.166], [-4.475, 30.457, 21.166], [-6.257, 27.845, 21.166], [-8.039, 25.233, 21.166], [-7.079, 32.119, 21.166], [-8.862, 29.507, 21.166], [-7.902, 36.393, 21.166], [-9.684, 33.781, 21.166], [-11.466, 31.169, 21.166], [-10.507, 38.055, 21.166], [-12.289, 35.443, 21.166], [-3.241, 24.046, 21.166], [-5.023, 21.434, 21.166], [-0.636, 22.384, 21.166], [-5.846, 25.708, 21.166], [-1.459, 26.658, 21.166], [-6.668, 29.982, 21.166], [-8.45, 27.37, 21.166], [-4.063, 28.32, 21.166], [-9.273, 31.644, 21.166], [-4.886, 32.594, 21.166], [-10.095, 35.918, 21.166], [-11.878, 33.306, 21.166], [-7.491, 34.256, 21.166], [-12.7, 37.58, 21.166], [-8.313, 38.53, 21.166]]}, "notes_on_the_results": {"warnings": ["The ceramic's top, from which the height is taken, is at its highest Si, and 0.37 Å above the bare face's. Of the atoms in its outer 1 Å, 5 of 10 Si have risen by 0.19 to 0.37 Å, 1 of 10 Ru has risen by 0.15 Å and 3 of 10 Si have sunk by 0.11 to 0.12 Å. The rest have kept their heights within 0.1 Å."]}, "run_times": ["search of a film's placings with PET-MAD (220 atoms): 217 s on 16 vCPUs (AMD EPYC).", "r²SCAN+rVV10 relaxation of a slab, 5 runs (100 to 220 atoms): 45 to 958 s each on 16 vCPUs (AMD EPYC)."]}